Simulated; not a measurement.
{"formula": "SrMg3Rh", "space_group": "P2_1/m", "property": "plasma frequency and Fermi velocity", "method": {"name": "r²SCAN", "program": "The DFT code and BoltzTraP2 26.3.1", "known_error": "In our tests on 28 metals, its plasma frequencies missed the measured ones by 13% in the median and were mostly too high, most of all in the magnets Fe and FeSn, at 1.7 and 2.6 times the measured."}, "notes": ["BoltzTraP2 interpolated the bands from 4880 irreducible k-points. The sums over the Fermi surface are at 300 K, without spin–orbit coupling. The plasma frequency is Drude's, unscreened. All electrons are taken to have one mean free path λ, which isn't calculated. Correlations that make electrons heavier are left out."], "structure": {"cell": {"a": 5.864, "b": 6.247, "c": 7.263, "beta": 113.15}, "sites": [["Sr", "2e", 0.0649, 0.25, 0.3774], ["Mg", "2e", 0.0329, 0.25, 0.8645], ["Mg", "4f", 0.4669, 0.5043, 0.2101], ["Rh", "2e", 0.636, 0.25, 0.5335]], "relaxed_in": "r²SCAN", "starting_structure": "a calculated one from the Alexandria database"}, "values": {"plasma_frequency_eV": 3.85, "rms_fermi_velocity_1e5_m_per_s": 5.19, "resistivity_times_mean_free_path_1e-16_ohm_m2": 18.7, "lowest_plasma_frequency_eV": 3.32, "highest_plasma_frequency_eV": 4.42, "resistivity_times_mean_free_path_along_best_axis_1e-16_ohm_m2": 14.9, "resistivity_times_mean_free_path_along_worst_axis_1e-16_ohm_m2": 24.1}, "ground_state": {"method": "r²SCAN", "program": "dft", "energy_above_hull_meV_per_atom": 84, "magnetic_order": "none"}, "notes_on_the_results": {"notes": ["The plasma frequency is 4.42 eV at 9° from the normal to the ab plane, 3.74 along b and 3.32 at 9° from a, with a root mean square of 3.85. On their own k-mesh, these sums have 0.52 states per eV and atom at the Fermi level.", "The resistivity times λ is 14.9 × 10⁻¹⁶ Ω m² at 14° from the normal to the ab plane, 19.4 along b and 24.1 at 14° from a, with a harmonic mean of 18.7."]}, "run_times": {"this_property": ["r²SCAN single point with band energies, 11 runs (10 atoms, 192 k-points): from 10 s (bands at 320 k-points) to 67 s (bands at 1,627 k-points) on 16 vCPUs, summing to 5.0 min.", "BoltzTraP2, band interpolation and Boltzmann transport, 4 runs (10 atoms, 6 bands): from 3 s (102 irreducible k-points) to 14 s (1,744 irreducible k-points) on 4 vCPUs (AMD EPYC), summing to 26 s.", "BoltzTraP2, band interpolation and Boltzmann transport (10 atoms, 6 bands, 4,880 irreducible k-points): 49 s on 32 vCPUs (Intel Xeon).", "Together these used 1.8 vCPU-hours."]}}